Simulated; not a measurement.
{"title": "an adsorbed RuCl₃ taking Cl from the terrace, and leaving as RuCl₄, on Ru(0001) with 6 Cl on the cell's terrace", "sort": "a metal adatom's uptake of a ligand, and its desorption", "process": "chemical etching, by neutral molecules or atoms in a vacuum, with no ions, light or solvent", "equation": "*RuCl₃ + *Cl → RuCl₄(g)", "notation": "A star marks an atom or group that is bound to the metal, and (g) one molecule in the gas. The adatom is written with every ligand that touches it, whether or not that also touches the terrace.", "surface": "Ru(0001), with one Ru adatom as *RuCl₃, and 6 further Cl on the terrace in each cell (6.0 per nm²). A learned potential relaxed 240 arrangements, and DFT 3 of the lowest that have just those ligands on the adatom, a further Cl near it and a whole terrace. The lowest that kept those ligands and the terrace in DFT is used, and another form may be lower.", "series": [{"series": "A metal's adatom takes a ligand from the terrace and desorbs (the element that it takes: Cl; the atoms of that element that it already has: 3; its other ligands, which are O atoms: 0; the atoms of that element on the cell's terrace: 6)", "what_changes": "the metal and its face", "here": "Ru on Ru(0001)"}, {"series": "A metal's adatom takes a ligand from the terrace and desorbs (the metal and its face: Ru on Ru(0001); the element that it takes: Cl; its other ligands, which are O atoms: 0; the atoms of that element on the cell's terrace: 6)", "what_changes": "the atoms of that element that it already has", "here": 3}, {"series": "A metal's adatom takes a ligand from the terrace and desorbs (the metal and its face: Ru on Ru(0001); the element that it takes: Cl; the atoms of that element that it already has: 3; its other ligands, which are O atoms: 0)", "what_changes": "the atoms of that element on the cell's terrace", "here": 6}], "method": {"slab": "The slab was cut from the bulk crystal, with 4 atomic layers. The lowest 2 are held at the bulk's places. For this record DFT relaxed all but the 32 held atoms of the slab's 74 (Ru₆₅Cl₉), in a periodic cell of 10.79 by 10.79 Å at 120° (1.01 nm²) that is 22.5 Å high.", "dft": "Plane-wave PAW DFT, with a cutoff of 510 eV (around which the plane waves fade out), a 3×3 mesh of k-points shifted from Γ by 0.5 and 0.5 of a step, Gaussian smearing of 0.2 eV and a dipole correction. Each gas is one molecule in a box, at the same cutoff. Structures were converged on r²SCAN+rVV10's own forces, to 0.03 eV/Å unless a doubt says otherwise, by our optimiser, in which a learned potential only chooses the next point. Each energy is then a single point with a search for lower electronic states, magnetic ones included. The values in rev-vdW-DF2 and RPBE are such single points on r²SCAN+rVV10's structures, and not those methods' own minima or saddles. RPBE has no dispersion term, so can put a state that dispersion binds, as it does a large adsorbed molecule, far too high.", "search": "Paths were searched with the potential PET-MAD (PET-MAD-S 1.6, learned from r²SCAN without spin), with D3(BJ) added. From 6 choices of reacting atoms it relaxed 468 poses with the bonds half made, tried to climb from 27 of them to saddles, and drove the bonds from 40 other starts, and found 41 paths, repeats included. The choices were of these sorts: with Cl pulled along the terrace; with Cl pulled off the terrace. 2 of the lowest paths were then tried in DFT. The record gives the lowest, preferring those without side reactions. Each saddle has a negative curvature in DFT, and was followed down on both sides. A lower path, or another reaction altogether, may exist. Beside those counts, a second search from 57 new starts, with another learned potential, offered DFT no further path.", "zero_point_terms": "They are harmonic, from the vibrations of 8 atoms at and around the reacting bonds, with all the others held.", "warnings": "The optimiser's points go through the program's interface for dynamics, which can warn of a trajectory's energy whenever the search jumps to an unrelated structure. A real change of electronic state at a given structure shows against its single point, and is then listed as a doubt."}, "known_errors": ["This sort of step hasn't been checked against measurements. In a related check of 14 measured bonds of H, O, Cl and I atoms to metals, r²SCAN+rVV10 overbound by a mean 12% (28% in the four with a halogen), where RPBE erred by 5%.", "In 25 such steps whose site and path were searched again, from other seeds and harder, the barrier moved by a mean 0.09 eV (16%). It fell by 0.1 to 0.2 eV in four, and rose by 0.1 to 0.5 eV in six. ", "Energies are electronic ones, extrapolated to no smearing, with no zero-point, thermal or entropy terms and no spin–orbit coupling. They hold for this slab and coverage, and the slab's size wasn't varied for this case.", "The adatom stands for one that a step edge, an ion or earlier etching has supplied, and the cost of making it isn't included. Real metals often etch through a thicker reacted layer, or as dimers and trimers, which weren't calculated."], "doubts": ["The leaving molecule has an open shell, for which semilocal DFT without spin–orbit coupling is less sure. That bears only on the energies to the gas.", "Some of these results are doubtful; see the notes after them."], "reacting_bonds": {"mechanism_searched": "The adatom binds one more Cl, which may also stay bound to the terrace. The path ends at the adsorbed RuCl₄, if that has a minimum, and the desorption is then given only as an energy.", "bonds_to_form": ["Ru65–Cl69"], "bonds_free_to_break_or_stay": ["Ru50–Cl69", "Ru61–Cl69"]}, "outcome": "One saddle was found on the path. The step's largest rise is from the path's end to the products apart. At the barrier's saddle another adsorbed Cl moves most. At the path's end the new ligand is on 1 terrace atom.", "values": [{"quantity": "barrier", "definition": "The energy of the saddle less that of the surface before the step.", "eV": {"r²SCAN+rVV10": 0.0, "rev-vdW-DF2": 0.0, "RPBE": 0.0}, "agreement": "The slab's 2 methods with dispersion span 0.00 eV.", "zero_point_term_to_add_eV": {"r²SCAN+rVV10": 0.0}}, {"quantity": "reverse barrier", "definition": "The energy of the saddle less that of the path's end.", "eV": {"r²SCAN+rVV10": 0.48, "rev-vdW-DF2": 0.41, "RPBE": 0.36}, "agreement": "The slab's 2 methods with dispersion span 0.07 eV, or 15% of r²SCAN+rVV10's value.", "zero_point_term_to_add_eV": {"r²SCAN+rVV10": 0.0}}, {"quantity": "largest rise", "definition": "Each method's own largest rise from one state to a later one, between the reactants and the products, among the states that it calculated. In r²SCAN+rVV10 it's from the path's end to the products apart.", "eV": {"r²SCAN+rVV10": 5.0, "rev-vdW-DF2": 4.91, "RPBE": 2.4}, "agreement": "The slab's 2 methods with dispersion span 0.09 eV, or 2% of r²SCAN+rVV10's value.", "zero_point_term_to_add_eV": {"r²SCAN+rVV10": -0.04}}, {"quantity": "reaction energy", "definition": "The energy of the products apart less that of the surface before the step. It's negative where the step releases energy. The surface after is the lowest of 3 relaxed forms.", "eV": {"r²SCAN+rVV10": 4.52, "rev-vdW-DF2": 4.5, "RPBE": 2.04}, "agreement": "The slab's 2 methods with dispersion agree on the sign, and span 0.02 eV, or 0% of r²SCAN+rVV10's value. RPBE, without dispersion, has the same sign as r²SCAN+rVV10.", "zero_point_term_to_add_eV": {"r²SCAN+rVV10": -0.04}}, {"quantity": "reaction energy before anything leaves", "definition": "The energy of the path's end less that of the surface before the step. The path's end may not be the adsorbed product's lowest form.", "eV": {"r²SCAN+rVV10": -0.48, "rev-vdW-DF2": -0.41, "RPBE": -0.36}, "agreement": "The slab's 2 methods with dispersion agree on the sign, and span 0.07 eV, or 15% of r²SCAN+rVV10's value. RPBE, without dispersion, has the same sign as r²SCAN+rVV10.", "zero_point_term_to_add_eV": {"r²SCAN+rVV10": 0.0}}, {"quantity": "desorption energy of what leaves", "definition": "The energy of the products apart less that of the path's end. It includes the surface's relaxation afterwards, and no barrier to it was searched for. The path's end may not be the adsorbed product's lowest form.", "eV": {"r²SCAN+rVV10": 5.0, "rev-vdW-DF2": 4.91, "RPBE": 2.4}, "agreement": "The slab's 2 methods with dispersion agree on the sign, and span 0.09 eV, or 2% of r²SCAN+rVV10's value. RPBE, without dispersion, has the same sign as r²SCAN+rVV10.", "zero_point_term_to_add_eV": {"r²SCAN+rVV10": -0.04}}], "rate_constants": {"about": "log₁₀ of rates in s⁻¹ over one saddle at one site, by harmonic transition-state theory. Each takes its method's energies, and r²SCAN+rVV10's quantum vibrations of the atoms that the zero-point terms cover, with those under 50 cm⁻¹ raised to that. The spread is that of the methods with dispersion. It isn't the whole error, since tunnelling, other paths, anharmonic motion and the other atoms' entropy are left out. None is given where a barrier is too low for the theory, or from a molecule that the method binds by under 3kT. They haven't been checked against measurements, and aren't rates of growth or etching.", "tables": [{"of": "Backwards from the path's end over the saddle.", "rates": [{"celsius": 25, "log10_per_second": {"r²SCAN+rVV10": 4.1, "rev-vdW-DF2": 5.4, "RPBE": 6.2}, "spread_in_decades": 1.3}, {"celsius": 250, "log10_per_second": {"r²SCAN+rVV10": 7.6, "rev-vdW-DF2": 8.4, "RPBE": 8.8}, "spread_in_decades": 0.8}, {"celsius": 600, "log10_per_second": {"r²SCAN+rVV10": 9.5, "rev-vdW-DF2": 10.0, "RPBE": 10.2}, "spread_in_decades": 0.5}]}]}, "notes": ["In the surface after the step the other adsorbed Cl atoms are in the lowest arrangement that was relaxed for this record, so the energies to the gas include their rearranging.", "A separate search found no form of the adsorbed product that lies more than 0.05 eV below the path's end in r²SCAN+rVV10."], "states": {"about": "All of these are r²SCAN+rVV10's, unless a key names another method. An atom's number is its place in the cell, and a bonded neighbour is any atom within about 1.3 times the sum of the covalent radii, which at a saddle can be a mere contact. Energies count from the surface before the step, with any arriving gas far away. An imaginary wavenumber is from DFT's curvature along a direction that the optimiser's model gave, so its size is a lower limit. Atoms' moments are Hirshfeld's. Where a molecule has no bound empty level, its LUMO is a state of its box. A d band's centre is taken from 10 eV below the Fermi level to 5 eV above. The dipole is the whole cell's, and is positive where its positive end is on top.", "in_order": [{"state": "the surface before the step", "is": "a minimum", "energy_eV": 0.0, "lengths_Å": {"Ru65–Cl69": 3.08, "Ru50–Cl69": 2.38, "Ru61–Cl69": 2.46}, "bonded_neighbours_Å": {"Ru50": "Cl69 2.38, 10 Ru at 2.58 to 2.90", "Ru61": "Cl69 2.46, 9 Ru at 2.55 to 2.72", "Ru65": "Ru55 2.27, Ru50 2.64, Ru54 2.90, Cl66 2.28, Cl67 2.34, Cl68 2.41", "Cl69": "Ru50 2.38, Ru61 2.46"}, "bader_charges_e": {"Ru50": 0.14, "Ru61": 0.17, "Ru65": 0.7, "Cl69": -0.45}, "work_function_eV": 6.09, "d_band_centres_from_the_fermi_level_eV": {"Ru50": -1.88, "Ru61": -1.84, "Ru65": -1.6}, "dipole_e_Å": -0.55}, {"state": "the path's start", "is": "a minimum", "energy_eV": 0.0, "lengths_Å": {"Ru65–Cl69": 3.07, "Ru50–Cl69": 2.38, "Ru61–Cl69": 2.47}}, {"state": "the saddle", "is": "a saddle", "energy_eV": 0.0, "lengths_Å": {"Ru65–Cl69": 3.05, "Ru50–Cl69": 2.37, "Ru61–Cl69": 2.48}, "angles_deg": {"Ru50–Cl69–Ru65": 57, "Ru61–Cl69–Ru65": 121}, "imaginary_wavenumber_per_cm": 21, "bonded_neighbours_Å": {"Ru50": "Cl69 2.37, 10 Ru at 2.59 to 2.90", "Ru61": "Cl69 2.48, 9 Ru at 2.56 to 2.72", "Ru65": "Ru55 2.26, Ru50 2.65, Ru54 2.91, Cl66 2.28, Cl67 2.34, Cl68 2.41", "Cl69": "Ru50 2.37, Ru61 2.48"}, "bader_charges_e": {"Ru50": 0.14, "Ru61": 0.18, "Ru65": 0.7, "Cl69": -0.45}, "work_function_eV": 6.07, "dipole_e_Å": -0.55}, {"state": "the path's end", "is": "a minimum", "energy_eV": -0.48, "lengths_Å": {"Ru65–Cl69": 2.34, "Ru50–Cl69": 2.35, "Ru61–Cl69": 3.28}, "bonded_neighbours_Å": {"Ru50": "Cl69 2.35, 10 Ru at 2.59 to 2.92", "Ru61": "Cl70 2.41, 9 Ru at 2.54 to 2.76", "Ru65": "Cl66 2.24, Cl69 2.34, Cl67 2.38, Cl68 2.39, Ru55 2.36, Ru50 2.92", "Cl69": "Ru65 2.34, Ru50 2.35"}, "bader_charges_e": {"Ru50": 0.12, "Ru61": 0.17, "Ru65": 0.83, "Cl69": -0.42}, "work_function_eV": 5.78, "dipole_e_Å": -0.39, "other_bonds_since_the_reactants": "Ru61–Cl70 and Ru64–Cl71 formed, and Ru57–Cl74 and Ru64–Cl73 parted"}, {"state": "the surface after the step", "is": "a minimum", "bonded_neighbours_Å": {"Ru50": "Cl73 2.45, 9 Ru at 2.56 to 2.75", "Ru61": "Cl72 2.48, 9 Ru at 2.57 to 2.72"}, "bader_charges_e": {"Ru50": 0.12, "Ru61": 0.11}, "work_function_eV": 5.11, "dipole_e_Å": 0.0}, {"state": "the leaving gas", "is": "a molecule of RuCl₄", "lengths_Å": {"Ru65–Cl69": 2.23}, "bonded_neighbours_Å": {"Ru65": "Cl66 2.23, Cl69 2.23, Cl68 2.23, Cl67 2.23", "Cl69": "Ru65 2.23"}, "bader_charges_e": {"Ru65": 1.43, "Cl69": -0.36}, "moments_muB": {"molecule": 4.0, "Ru65": 2.68, "Cl66": 0.33, "Cl67": 0.33, "Cl68": 0.33}, "homo_lumo_gap_eV": {"r²SCAN+rVV10": 1.31}}]}, "structures": {"about": "Positions in Å of the reacting groups and the atoms that hold them, with the vacuum along +z. The minima and saddles are r²SCAN+rVV10's. The slab is periodic in its plane, so two bonded atoms may be printed a cell apart.", "the path's start": "Ru50 -0.08 3.05 12.40; Ru51 -1.36 5.46 12.31; Ru54 2.72 3.09 12.36; Ru55 1.36 5.56 12.40; Ru61 -1.33 0.79 12.29; Ru65 1.08 4.42 14.33; Cl66 1.42 5.19 16.45; Cl67 2.91 3.01 14.69; Cl68 -1.10 5.40 14.64; Cl69 -0.69 1.91 14.40", "the saddle": "Ru50 -0.08 3.05 12.39; Ru51 -1.36 5.46 12.31; Ru54 2.72 3.09 12.36; Ru55 1.36 5.56 12.39; Ru61 -1.33 0.79 12.30; Ru65 1.08 4.43 14.34; Cl66 1.46 5.26 16.42; Cl67 2.91 3.01 14.69; Cl68 -1.10 5.41 14.64; Cl69 -0.67 1.93 14.40", "the path's end": "Ru50 -0.03 3.08 12.35; Ru51 -1.37 5.48 12.33; Ru54 2.73 3.11 12.34; Ru55 1.34 5.48 12.37; Ru61 -1.36 0.74 12.29; Ru65 0.92 4.73 14.56; Cl66 1.81 6.30 15.90; Cl67 2.92 3.44 14.69; Cl68 -1.20 5.81 14.68; Cl69 -0.24 2.70 14.66"}, "notes_on_the_results": {"doubts": ["The relaxation of the leaving gas ran out of steps, with a largest force of 0.04 eV/Å."]}, "run_times": ["search for an adatom's site with the learned potential PET-MAD and D3(BJ), 2 runs (74 atoms): 427 to 885 s each on 16 vCPUs (AMD EPYC, Intel Xeon).", "r²SCAN+rVV10 relaxation, with the learned potential PET-MAD choosing the steps, 10 runs (69 to 74 atoms): 104 to 242 s each on 16 vCPUs (AMD EPYC, Intel Xeon).", "r²SCAN+rVV10 single point, with a search for lower electronic states, 13 runs (69 to 74 atoms): 424 to 1,405 s each on 16 vCPUs (AMD EPYC, Intel Xeon).", "r²SCAN+rVV10 relaxations of a molecule in the DFT code, from several shapes and spins (5 atoms): 979 s on 8 vCPUs (AMD EPYC).", "starts for a second search with the learned potential PET-MAD and D3(BJ), 2 runs (74 atoms): 249 to 321 s each on 8 vCPUs (AMD EPYC).", "searches for saddles and their ends with a learned potential, and not DFT, 2 runs (74 atoms): 30 to 40 s each on one shared H100.", "single points on a second search's paths with the learned potential PET-MAD and D3(BJ), 2 runs (74 atoms): 68 to 80 s each on 4 vCPUs (AMD EPYC).", "search for the step's paths with the learned potential PET-MAD and D3(BJ), 2 runs (74 atoms): 1,103 to 2,565 s each on 16 vCPUs (Intel Xeon).", "r²SCAN+rVV10 search for saddles and their ends in the DFT code, with the learned potential PET-MAD choosing the steps (74 atoms): 909 s on 16 vCPUs (AMD EPYC).", "relaxations with the learned potential PET-MAD and D3(BJ) (69 atoms): 463 s on 8 vCPUs (AMD EPYC).", "r²SCAN+rVV10 relaxation of a molecule in the DFT code, with the learned potential PET-MAD choosing the steps, 3 runs (5 atoms): 123 to 207 s each on 8 vCPUs (AMD EPYC).", "r²SCAN+rVV10 single point of a molecule in the DFT code, with a search for lower electronic states, 2 runs (5 atoms): 45 to 112 s each on 8 vCPUs (AMD EPYC).", "rev-vdW-DF2 single point of a molecule in the DFT code, with a search for lower electronic states (5 atoms): 43 s on 8 vCPUs (AMD EPYC).", "RPBE single point of a molecule in the DFT code, with a search for lower electronic states (5 atoms): 22 s on 8 vCPUs (AMD EPYC).", "rev-vdW-DF2 single point, with a search for lower electronic states, 2 runs (74 atoms): 212 to 250 s each on 16 vCPUs (AMD EPYC).", "RPBE single point, with a search for lower electronic states, 2 runs (74 atoms): 221 to 261 s each on 16 vCPUs (AMD EPYC).", "rev-vdW-DF2 single points on 3 structures in the DFT code, with a search for lower electronic states (74 atoms): 1,507 s on 16 vCPUs (AMD EPYC).", "RPBE single points on 3 structures in the DFT code, with a search for lower electronic states (74 atoms): 1,248 s on 16 vCPUs (Intel Xeon).", "r²SCAN+rVV10 force constants by finite differences in the DFT code, 4 runs (69 to 74 atoms): 424 to 1,494 s each on 16 vCPUs (AMD EPYC, Intel Xeon).", "r²SCAN+rVV10 force constants by finite differences in the DFT code (5 atoms): 227 s on 8 vCPUs (AMD EPYC)."]}